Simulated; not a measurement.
{"title": "an adsorbed AlCl₂ taking Cl from the terrace, and leaving as AlCl₃, on NiAl(110) with 1 Cl on the cell's terrace", "sort": "a metal adatom's uptake of a ligand, and its desorption", "process": "chemical etching, by neutral molecules or atoms in a vacuum, with no ions, light or solvent", "equation": "*AlCl₂ + *Cl → AlCl₃(g)", "notation": "A star marks an atom or group that is bound to the metal, and (g) one molecule in the gas. The adatom is written with every ligand that touches it, whether or not that also touches the terrace.", "surface": "NiAl(110), with one Al adatom as *AlCl₂, and 1 further Cl on the terrace in each cell (1.1 per nm²). A learned potential relaxed 240 arrangements, and DFT 3 of the lowest that have just those ligands on the adatom, a further Cl near it and a whole terrace. The lowest that kept those ligands and the terrace in DFT is used, and another form may be lower.", "series": [{"series": "A metal's adatom takes a ligand from the terrace and desorbs (the element that it takes: Cl; the atoms of that element that it already has: 2; its other ligands, which are O atoms: 0; the atoms of that element on the cell's terrace: 1)", "what_changes": "the metal and its face", "here": "Al on NiAl(110)"}, {"series": "A metal's adatom takes a ligand from the terrace and desorbs (the metal and its face: Al on NiAl(110); the atoms of that element that it already has: 2; its other ligands, which are O atoms: 0; the atoms of that element on the cell's terrace: 1)", "what_changes": "the element that it takes", "here": "Cl"}, {"series": "A metal's adatom takes a ligand from the terrace and desorbs (the metal and its face: Al on NiAl(110); the element that it takes: Cl; its other ligands, which are O atoms: 0; the atoms of that element on the cell's terrace: 1)", "what_changes": "the atoms of that element that it already has", "here": 2}, {"series": "A metal's adatom takes a ligand from the terrace and desorbs (the metal and its face: Al on NiAl(110); the element that it takes: Cl; the atoms of that element that it already has: 2; its other ligands, which are O atoms: 0)", "what_changes": "the atoms of that element on the cell's terrace", "here": 1}], "method": {"slab": "The slab was cut from the bulk crystal, with 4 atomic layers. The lowest 2 are held at the bulk's places. For this record DFT relaxed all but the 32 held atoms of the slab's 68 (Al₃₃Ni₃₂Cl₃), in a periodic cell of 11.43 by 9.90 Å at 125° (0.92 nm²) that is 22.5 Å high.", "dft": "Plane-wave PAW DFT, with a cutoff of 510 eV (around which the plane waves fade out), a 3×3 mesh of k-points centred on Γ, Gaussian smearing of 0.2 eV and a dipole correction. Each gas is one molecule in a box, at the same cutoff. Structures were converged on r²SCAN+rVV10's own forces, to 0.03 eV/Å unless a doubt says otherwise, by our optimiser, in which a learned potential only chooses the next point. Each energy is then a single point with a search for lower electronic states, magnetic ones included. The values in rev-vdW-DF2 and RPBE are such single points on r²SCAN+rVV10's structures, and not those methods' own minima or saddles. RPBE has no dispersion term, so can put a state that dispersion binds, as it does a large adsorbed molecule, far too high.", "search": "Paths were searched with the potential PET-MAD (PET-MAD-S 1.6, learned from r²SCAN without spin), with D3(BJ) added. From 2 choices of reacting atoms it relaxed 95 poses with the bonds half made, tried to climb from 2 of them to saddles, and drove the bonds from 10 other starts, and found 12 paths, repeats included. The choices were of these sorts: with Cl pulled along the terrace; with Cl pulled off the terrace. 6 of the lowest paths were then tried in DFT. The record gives the lowest, preferring those without side reactions. Each saddle has a negative curvature in DFT, and was followed down on both sides. A lower path, or another reaction altogether, may exist. Beside those counts, a second search from 21 new starts, with another learned potential, offered DFT two further paths. The path that is given came from it. The path leaves out a move of over 1 Å on the terrace. So a learned potential tried 257 hops, turns and uptakes, in search of a whole route, with any minima that the terrace's symmetry or an exchange of like atoms relates taken as one. DFT sized 1 route, by a few steps of relaxation at new minima, and across the proposed modes of new saddles.", "zero_point_terms": "They are harmonic, from the vibrations of 10 atoms at and around the reacting bonds, with all the others held.", "warnings": "The optimiser's points go through the program's interface for dynamics, which can warn of a trajectory's energy whenever the search jumps to an unrelated structure. A real change of electronic state at a given structure shows against its single point, and is then listed as a doubt."}, "known_errors": ["This sort of step hasn't been checked against measurements. In a related check of 14 measured bonds of H, O, Cl and I atoms to metals, r²SCAN+rVV10 overbound by a mean 12% (28% in the four with a halogen), where RPBE erred by 5%.", "In 25 such steps whose site and path were searched again, from other seeds and harder, the barrier moved by a mean 0.09 eV (16%). It fell by 0.1 to 0.2 eV in four, and rose by 0.1 to 0.5 eV in six. ", "Energies are electronic ones, extrapolated to no smearing, with no zero-point, thermal or entropy terms and no spin–orbit coupling. They hold for this slab and coverage, and the slab's size wasn't varied for this case.", "The adatom stands for one that a step edge, an ion or earlier etching has supplied, and the cost of making it isn't included. Real metals often etch through a thicker reacted layer, or as dimers and trimers, which weren't calculated."], "reacting_bonds": {"mechanism_searched": "The adatom binds one more Cl, which may also stay bound to the terrace. The path ends at the adsorbed AlCl₃, if that has a minimum, and the desorption is then given only as an energy.", "bonds_to_form": ["Al65–Cl68"], "bonds_free_to_break_or_stay": ["Al57–Cl68", "Ni52–Cl68", "Ni54–Cl68"]}, "outcome": "Two saddles were found on the path. The step's largest rise is from the surface before the step to the products apart. The barrier counts from before a move of 1.4 Å to the path's start, whose own saddle wasn't located. At the path's end the new ligand is on 1 terrace atom.", "values": [{"quantity": "barrier", "definition": "The energy of saddle 2 less that of the surface before the step. It's the path's largest rise from a minimum to a later saddle. The path itself starts 0.06 eV above the latter, and no saddle between those two was converged.", "eV": {"r²SCAN+rVV10": 0.26, "rev-vdW-DF2": 0.17, "RPBE": 0.13}, "agreement": "The slab's 2 methods with dispersion span 0.09 eV, or 35% of r²SCAN+rVV10's value.", "zero_point_term_to_add_eV": {"r²SCAN+rVV10": -0.01}}, {"quantity": "reverse barrier", "definition": "The energy of saddle 2 less that of the path's end. It's the largest such rise on the way back from the path's end, from a minimum that has the new bond, and before any clearly lower one that lacks it.", "eV": {"r²SCAN+rVV10": 0.12, "rev-vdW-DF2": 0.14, "RPBE": 0.19}, "agreement": "The slab's 2 methods with dispersion span 0.02 eV, or 17% of r²SCAN+rVV10's value.", "zero_point_term_to_add_eV": {"r²SCAN+rVV10": -0.01}}, {"quantity": "largest rise", "definition": "Each method's own largest rise from one state to a later one, between the reactants and the products, among the states that it calculated. In r²SCAN+rVV10 it's from the surface before the step to the products apart.", "eV": {"r²SCAN+rVV10": 1.72, "rev-vdW-DF2": 1.44, "RPBE": 0.42}, "agreement": "The slab's 2 methods with dispersion span 0.28 eV, or 16% of r²SCAN+rVV10's value.", "zero_point_term_to_add_eV": {"r²SCAN+rVV10": -0.01}}, {"quantity": "reaction energy", "definition": "The energy of the products apart less that of the surface before the step. It's negative where the step releases energy. The surface after was relaxed from this path's end, and may not be in its lowest form.", "eV": {"r²SCAN+rVV10": 1.72, "rev-vdW-DF2": 1.44, "RPBE": 0.36}, "agreement": "The slab's 2 methods with dispersion agree on the sign, and span 0.28 eV, or 16% of r²SCAN+rVV10's value. RPBE, without dispersion, has the same sign as r²SCAN+rVV10.", "zero_point_term_to_add_eV": {"r²SCAN+rVV10": -0.01}}, {"quantity": "reaction energy before anything leaves", "definition": "The energy of the path's end less that of the surface before the step. The path's end may not be the adsorbed product's lowest form.", "eV": {"r²SCAN+rVV10": 0.14, "rev-vdW-DF2": 0.04, "RPBE": -0.06}, "agreement": "The slab's 2 methods with dispersion agree on the sign, and span 0.10 eV, or 71% of r²SCAN+rVV10's value. RPBE, without dispersion, has the opposite sign to r²SCAN+rVV10.", "zero_point_term_to_add_eV": {"r²SCAN+rVV10": 0.0}}, {"quantity": "desorption energy of what leaves", "definition": "The energy of the products apart less that of the path's end. It includes the surface's relaxation afterwards, and no barrier to it was searched for. The path's end may not be the adsorbed product's lowest form.", "eV": {"r²SCAN+rVV10": 1.58, "rev-vdW-DF2": 1.41, "RPBE": 0.42}, "agreement": "The slab's 2 methods with dispersion agree on the sign, and span 0.17 eV, or 11% of r²SCAN+rVV10's value. RPBE, without dispersion, has the same sign as r²SCAN+rVV10.", "zero_point_term_to_add_eV": {"r²SCAN+rVV10": -0.01}}, {"quantity": "reaction energy to the lowest adsorbed product found", "definition": "The energy of the lowest adsorbed product of a separate search, to which no path was calculated, less that of the surface before the step. In it the adatom is on 1 terrace atom, and has Cl at 2.12 Å (clear of the terrace), Cl at 2.25 Å (on 1 terrace atom) and Cl at 2.25 Å (on 1 terrace atom).", "eV": {"r²SCAN+rVV10": -0.1, "rev-vdW-DF2": -0.22, "RPBE": -0.38}, "agreement": "The slab's 2 methods with dispersion agree on the sign, and span 0.12 eV. RPBE, without dispersion, has the same sign as r²SCAN+rVV10."}, {"quantity": "desorption energy from the lowest adsorbed product found", "definition": "The energy of the products apart less that of this adsorbed product. No barrier to it was searched for.", "eV": {"r²SCAN+rVV10": 1.82, "rev-vdW-DF2": 1.67, "RPBE": 0.74}, "agreement": "The slab's 2 methods with dispersion agree on the sign, and span 0.15 eV, or 8% of r²SCAN+rVV10's value. RPBE, without dispersion, has the same sign as r²SCAN+rVV10."}], "rate_constants": {"about": "log₁₀ of rates in s⁻¹ over one saddle at one site, by harmonic transition-state theory. Each takes its method's energies, and r²SCAN+rVV10's quantum vibrations of the atoms that the zero-point terms cover, with those under 50 cm⁻¹ raised to that. The spread is that of the methods with dispersion. It isn't the whole error, since tunnelling, other paths, anharmonic motion and the other atoms' entropy are left out. None is given where a barrier is too low for the theory, or from a molecule that the method binds by under 3kT. They haven't been checked against measurements, and aren't rates of growth or etching.", "tables": [{"of": "From the surface before the step over saddle 2. The products lie above this saddle, so the whole step can be far slower.", "rates": [{"celsius": 25, "log10_per_second": {"r²SCAN+rVV10": 8.4, "rev-vdW-DF2": 9.8, "RPBE": 10.5}, "spread_in_decades": 1.4}, {"celsius": 250, "log10_per_second": {"r²SCAN+rVV10": 10.2, "rev-vdW-DF2": 11.0, "RPBE": 11.5}, "spread_in_decades": 0.8}, {"celsius": 600, "log10_per_second": {"r²SCAN+rVV10": 11.2, "rev-vdW-DF2": 11.7, "RPBE": 11.9}, "spread_in_decades": 0.5}]}, {"of": "Backwards from the path's end over saddle 2.", "rates": [{"celsius": 25, "log10_per_second": {"r²SCAN+rVV10": 10.7, "rev-vdW-DF2": 10.4, "RPBE": 9.5}, "spread_in_decades": 0.3}, {"celsius": 250, "log10_per_second": {"r²SCAN+rVV10": 11.5, "rev-vdW-DF2": 11.4, "RPBE": 10.9}, "spread_in_decades": 0.1}, {"celsius": 600, "log10_per_second": {"r²SCAN+rVV10": 12.0, "rev-vdW-DF2": 11.9, "RPBE": 11.6}, "spread_in_decades": 0.1}]}]}, "notes": ["Where two minima follow each other on the path, the saddle between them wasn't located. They can differ in conformation or in bonding."], "states": {"about": "All of these are r²SCAN+rVV10's, unless a key names another method. An atom's number is its place in the cell, and a bonded neighbour is any atom within about 1.3 times the sum of the covalent radii, which at a saddle can be a mere contact. Energies count from the surface before the step, with any arriving gas far away. An imaginary wavenumber is from DFT's curvature along a direction that the optimiser's model gave, so its size is a lower limit. Where a molecule has no bound empty level, its LUMO is a state of its box. A d band's centre is taken from 10 eV below the Fermi level to 5 eV above. The dipole is the whole cell's, and is positive where its positive end is on top.", "in_order": [{"state": "the surface before the step", "is": "a minimum", "energy_eV": 0.0, "lengths_Å": {"Al65–Cl68": 4.47, "Al57–Cl68": 2.31, "Ni52–Cl68": 2.45, "Ni54–Cl68": 2.39}, "bonded_neighbours_Å": {"Ni52": "Al42 2.40, Al44 2.41, Al58 2.46, Al63 2.48, Al60 2.52, Al57 2.63, Cl68 2.45, Ni37 2.77", "Ni54": "Al44 2.39, Al46 2.40, Al62 2.44, Al60 2.53, Al59 2.54, Al57 2.59, Cl68 2.39, Ni39 2.76, Ni38 2.78", "Al57": "Cl68 2.31, Ni51 2.41, Ni49 2.42, Ni36 2.51, Ni38 2.53, Ni54 2.59, Ni52 2.63, Al41 2.83, Al63 2.89, Al59 2.92, Al44 3.03", "Al65": "Cl66 2.11, Cl67 2.21, Ni49 2.41, Ni55 2.43, Al62 2.78, Al63 2.83", "Cl68": "Al57 2.31, Ni54 2.39, Ni52 2.45"}, "bader_charges_e": {"Ni52": -1.43, "Ni54": -1.46, "Al57": 1.83, "Al65": 2.06, "Cl68": -0.71}, "work_function_eV": 5.22, "d_band_centres_from_the_fermi_level_eV": {"Ni52": -1.85, "Ni54": -1.88}, "dipole_e_Å": -0.1}, {"state": "the path's start", "is": "a minimum", "energy_eV": 0.06, "lengths_Å": {"Al65–Cl68": 4.96, "Al57–Cl68": 2.41, "Ni52–Cl68": 3.68, "Ni54–Cl68": 2.35}, "other_bonds_since_the_reactants": "Al59–Cl68 formed"}, {"state": "saddle 1", "is": "a saddle", "energy_eV": 0.18, "lengths_Å": {"Al65–Cl68": 4.69, "Al57–Cl68": 2.43, "Ni52–Cl68": 4.19, "Ni54–Cl68": 3.05}, "angles_deg": {"Al57–Cl68–Al65": 55, "Ni52–Cl68–Al65": 65, "Ni54–Cl68–Al65": 104}, "imaginary_wavenumber_per_cm": 63, "bonded_neighbours_Å": {"Ni52": "Al44 2.37, Al42 2.38, Al63 2.44, Al58 2.47, Al60 2.48, Al57 2.48, Ni37 2.77", "Ni54": "Al44 2.33, Al46 2.37, Al62 2.44, Al60 2.47, Al57 2.51, Al59 2.54, Ni38 2.71, Ni39 2.75", "Al57": "Cl68 2.43, Ni52 2.48, Ni49 2.49, Ni54 2.51, Ni51 2.53, Ni38 2.55, Ni36 2.57, Al63 2.81, Al41 2.93, Al59 2.96, Al44 2.98", "Al65": "Cl66 2.11, Cl67 2.21, Ni49 2.41, Ni55 2.45, Al62 2.77, Al63 2.83", "Cl68": "Al59 2.40, Al57 2.43"}, "bader_charges_e": {"Ni52": -1.89, "Ni54": -1.71, "Al57": 1.79, "Al65": 2.05, "Cl68": -0.82}, "work_function_eV": 5.3, "dipole_e_Å": -0.14, "other_bonds_since_the_reactants": "Al59–Cl68 formed"}, {"state": "intermediate 1", "is": "a minimum", "energy_eV": 0.13, "lengths_Å": {"Al65–Cl68": 4.61, "Al57–Cl68": 2.55, "Ni52–Cl68": 4.55, "Ni54–Cl68": 3.46}, "other_bonds_since_the_reactants": "Ni51–Cl68 and Al59–Cl68 formed"}, {"state": "intermediate 2", "is": "a minimum", "energy_eV": 0.19, "lengths_Å": {"Al65–Cl68": 3.38, "Al57–Cl68": 2.32, "Ni52–Cl68": 4.25, "Ni54–Cl68": 4.22}, "other_bonds_since_the_reactants": "Ni49–Cl68 and Ni51–Cl68 formed"}, {"state": "saddle 2", "is": "a saddle", "energy_eV": 0.26, "lengths_Å": {"Al65–Cl68": 2.8, "Al57–Cl68": 2.37, "Ni52–Cl68": 4.02, "Ni54–Cl68": 4.36}, "angles_deg": {"Al57–Cl68–Al65": 111, "Ni52–Cl68–Al65": 90, "Ni54–Cl68–Al65": 129}, "imaginary_wavenumber_per_cm": 66, "bonded_neighbours_Å": {"Ni52": "Al44 2.37, Al42 2.38, Al63 2.46, Al58 2.46, Al57 2.46, Al60 2.47, Ni36 2.75, Ni37 2.76", "Ni54": "Al44 2.37, Al46 2.38, Al57 2.43, Al62 2.44, Al60 2.49, Al59 2.49, Ni38 2.77, Ni39 2.77", "Al57": "Cl68 2.37, Ni54 2.43, Ni52 2.46, Ni36 2.54, Ni38 2.57, Ni49 2.58, Ni51 2.59, Al59 2.87, Al63 2.93, Al44 2.93, Al41 2.95", "Al65": "Cl66 2.10, Cl67 2.20, Cl68 2.80, Ni55 2.33, Ni49 2.65, Al62 2.85, Al63 2.92", "Cl68": "Al57 2.37, Al65 2.80, Ni49 2.43"}, "bader_charges_e": {"Ni52": -1.86, "Ni54": -1.92, "Al57": 1.77, "Al65": 2.14, "Cl68": -0.76}, "work_function_eV": 5.31, "dipole_e_Å": -0.15, "other_bonds_since_the_reactants": "Ni49–Cl68 formed"}, {"state": "the path's end", "is": "a minimum", "energy_eV": 0.14, "lengths_Å": {"Al65–Cl68": 2.24, "Al57–Cl68": 3.16, "Ni52–Cl68": 4.24, "Ni54–Cl68": 5.11}, "bonded_neighbours_Å": {"Ni52": "Al44 2.38, Al42 2.38, Al63 2.46, Al60 2.47, Al57 2.48, Al58 2.48, Ni36 2.76, Ni37 2.77", "Ni54": "Al44 2.36, Al46 2.37, Al57 2.41, Al62 2.46, Al59 2.49, Al60 2.49, Ni39 2.76", "Al57": "Ni54 2.41, Ni52 2.48, Ni51 2.49, Ni49 2.50, Ni36 2.51, Ni38 2.52, Al59 2.82, Al41 2.88, Al44 2.88, Al63 2.95", "Al65": "Cl66 2.11, Cl68 2.24, Cl67 2.26, Ni55 2.35, Al62 2.92, Al63 3.08", "Cl68": "Al65 2.24, Ni49 2.52"}, "bader_charges_e": {"Ni52": -1.79, "Ni54": -1.9, "Al57": 1.6, "Al65": 2.3, "Cl68": -0.77}, "work_function_eV": 5.48, "dipole_e_Å": -0.23, "other_bonds_since_the_reactants": "Ni49–Cl68 formed, and Ni49–Al65 parted"}, {"state": "the surface after the step", "is": "a minimum", "bonded_neighbours_Å": {"Ni52": "Al44 2.38, Al42 2.38, Al57 2.48, Al60 2.48, Al63 2.48, Al58 2.48", "Ni54": "Al46 2.38, Al44 2.38, Al59 2.48, Al60 2.48, Al62 2.48, Al57 2.48", "Al57": "Ni52 2.48, Ni54 2.48, Ni51 2.48, Ni49 2.48, Ni36 2.56, Ni38 2.56, Al59 2.86, Al63 2.86, Al41 2.91, Al44 2.91"}, "bader_charges_e": {"Ni52": -1.81, "Ni54": -1.81, "Al57": 1.51}, "work_function_eV": 4.87, "dipole_e_Å": 0.08}, {"state": "the leaving gas", "is": "a molecule of AlCl₃", "lengths_Å": {"Al65–Cl68": 2.07}, "bonded_neighbours_Å": {"Al65": "Cl66 2.07, Cl68 2.07, Cl67 2.07", "Cl68": "Al65 2.07"}, "bader_charges_e": {"Al65": 2.44, "Cl68": -0.81}, "homo_lumo_gap_eV": {"r²SCAN+rVV10": 6.51}}]}, "structures": {"about": "Positions in Å of the reacting groups and the atoms that hold them, with the vacuum along +z. The minima and saddles are r²SCAN+rVV10's. The slab is periodic in its plane, so two bonded atoms may be printed a cell apart.", "the path's start": "Ni49 2.79 4.05 11.97; Ni52 2.82 8.11 11.89; Ni54 -0.04 0.01 11.97; Ni55 0.08 4.06 11.99; Al57 4.23 6.01 12.15; Al59 7.18 6.04 12.12; Al62 1.45 1.94 12.20; Al63 1.42 6.15 12.09; Al65 1.49 4.05 13.99; Cl66 1.55 5.42 15.59; Cl67 1.44 1.98 14.76; Cl68 5.58 6.85 13.96", "saddle 1": "Ni49 2.77 4.05 11.96; Ni52 2.87 8.11 11.91; Ni54 -0.05 0.01 11.89; Ni55 0.07 4.06 11.97; Al57 4.23 6.05 12.18; Al59 7.19 6.07 12.16; Al62 1.43 1.93 12.19; Al63 1.42 6.15 12.09; Al65 1.47 4.04 13.98; Cl66 1.53 5.42 15.57; Cl67 1.36 1.98 14.77; Cl68 5.75 5.96 14.08", "saddle 2": "Ni49 2.74 4.06 12.04; Ni52 2.87 8.11 11.91; Ni54 -0.02 0.00 11.92; Ni55 0.03 4.07 11.97; Al57 4.30 6.12 12.18; Al59 7.17 6.09 12.14; Al62 1.42 1.95 12.24; Al63 1.37 6.17 12.03; Al65 1.04 4.11 14.07; Cl66 0.57 5.41 15.65; Cl67 1.48 2.08 14.82; Cl68 3.74 4.86 14.11", "the path's end": "Ni49 2.84 4.08 12.07; Ni52 2.87 8.10 11.92; Ni54 -0.03 0.00 11.91; Ni55 0.03 4.07 11.95; Al57 4.33 6.10 12.09; Al59 7.15 6.08 12.14; Al62 1.41 1.97 12.24; Al63 1.38 6.14 12.07; Al65 0.73 4.02 14.20; Cl66 -0.51 4.81 15.71; Cl67 1.17 1.85 14.66; Cl68 2.83 4.74 14.51"}, "run_times": ["search for an adatom's site with the learned potential PET-MAD and D3(BJ), 2 runs (68 atoms): 596 to 777 s each on 16 vCPUs (AMD EPYC).", "r²SCAN+rVV10 relaxation, with the learned potential PET-MAD choosing the steps, 9 runs (64 to 68 atoms): 61 to 198 s each on 16 vCPUs (AMD EPYC, Intel Xeon).", "r²SCAN+rVV10 single point, with a search for lower electronic states, 15 runs (64 to 68 atoms): 258 to 543 s each on 16 vCPUs (AMD EPYC, Intel Xeon).", "r²SCAN+rVV10 relaxations of a molecule in the DFT code, from several shapes and spins (4 atoms): 47 s on 8 vCPUs (AMD EPYC).", "search for the step's paths with the learned potential PET-MAD and D3(BJ) (68 atoms): 1,370 s on 16 vCPUs (AMD EPYC).", "starts for a second search with the learned potential PET-MAD and D3(BJ) (68 atoms): 366 s on 8 vCPUs (AMD EPYC).", "searches for saddles and their ends with a learned potential, and not DFT, 6 runs (68 atoms): 17 to 134 s each on one shared H100.", "single points on a second search's paths with the learned potential PET-MAD and D3(BJ) (68 atoms): 110 s on 4 vCPUs (AMD EPYC).", "r²SCAN+rVV10 search for saddles and their ends in the DFT code, with the learned potential PET-MAD choosing the steps (68 atoms): 5,208 s on 16 vCPUs (AMD EPYC).", "r²SCAN+rVV10 relaxation of a molecule in the DFT code, with the learned potential PET-MAD choosing the steps, 2 runs (4 atoms): 24 to 31 s each on 8 vCPUs (AMD EPYC).", "r²SCAN+rVV10 single point of a molecule in the DFT code, with a search for lower electronic states, 2 runs (4 atoms): 21 to 27 s each on 8 vCPUs (AMD EPYC).", "rev-vdW-DF2 single point of a molecule in the DFT code, with a search for lower electronic states (4 atoms): 27 s on 8 vCPUs (AMD EPYC).", "RPBE single point of a molecule in the DFT code, with a search for lower electronic states (4 atoms): 14 s on 8 vCPUs (AMD EPYC).", "rev-vdW-DF2 single point, with a search for lower electronic states, 2 runs (68 atoms): 154 to 177 s each on 16 vCPUs (AMD EPYC, Intel Xeon).", "RPBE single point, with a search for lower electronic states, 2 runs (68 atoms): 163 to 251 s each on 16 vCPUs (AMD EPYC, Intel Xeon).", "rev-vdW-DF2 single points on 4 structures in the DFT code, with a search for lower electronic states (68 atoms): 496 s on 16 vCPUs (AMD EPYC).", "RPBE single points on 4 structures in the DFT code, with a search for lower electronic states (68 atoms): 635 s on 16 vCPUs (AMD EPYC).", "r²SCAN+rVV10 force constants by finite differences in the DFT code, 5 runs (64 to 68 atoms): 393 to 1,513 s each on 16 vCPUs (AMD EPYC, Intel Xeon).", "r²SCAN+rVV10 force constants by finite differences in the DFT code (4 atoms): 95 s on 8 vCPUs (AMD EPYC).", "relaxations with a learned potential, and not DFT (68 atoms): 1 s on one shared H100.", "r²SCAN+rVV10 rough relaxation of a proposed saddle across its mode in the DFT code, with the learned potential PET-MAD choosing the steps, 3 runs (68 atoms): 79 to 105 s each on 16 vCPUs (Intel Xeon).", "r²SCAN+rVV10 rough relaxation of a proposed minimum in the DFT code, with the learned potential PET-MAD choosing the steps, 2 runs (68 atoms): 100 to 114 s each on 16 vCPUs (AMD EPYC 9755)."]}